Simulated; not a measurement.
{"formula": "BaCa5Mg6", "space_group": "Cmmm", "property": "optical response and colour of a metal", "method": {"name": "r²SCAN", "program": "dft", "known_error": "In our tests on 21 metals, its reflectance near 633 nm missed the measured one by 4 percentage points in the median, but by 19 to 28 in copper, TiN and AuAl₂, and in an earlier test by 38 in VN."}, "notes": ["The spectrum is that of independent particles, without local fields or spin–orbit coupling. The free electrons' damping isn't calculated, but taken as 0.1 eV. The transitions between bands are smeared by 0.1 eV, and their lifetimes, which would smooth peaks and dips, are left out.", "A reflectance is a flat surface's at normal incidence, and the colour is that of its mirror reflection in daylight. They and ε are means over polarisations. The film is free-standing and has that mean ε, and the sunlight is AM1.5G. The sphere is far smaller than the wavelength, and a value for a range is a mean over photon energy. The dip is the lowest clear local minimum from 390 to 750 nm, and its place is only rough.", "The lowest plasmon is taken as the first energy at which ε₁ rises through zero with an ε₂ under 2, or under 5 if that zero is sharp. The strongest peak of energy loss can lie far higher. Over 8 eV ε₁ often grazes zero, so the plasmon can be many eV wide, and another zero could have counted. Its energy hasn't been tested against measurement."], "values": {"unscreened_plasma_energy_of_free_electrons_eV": 3.79, "least_unscreened_plasma_energy_over_polarisations_eV": 3.46, "polarisation_of_plasmon_and_onset": "along c", "lowest_plasmon_eV": 9.46, "interband_onset_eV": null, "reflectance_percent": {"450 nm": 59, "550 nm": 57, "633 nm": 56, "650 nm": 56}, "permittivity_at_633_nm": {"ε1": -5.2, "ε2": 10}, "dip_in_reflectance": {"wavelength_nm": 410, "reflectance_percent": 54}, "interband_ε2": {"0.5 eV": 56, "0.75 eV": 19, "1 eV": 15, "1.25 eV": 11, "1.5 eV": 9.1, "2 eV": 10, "3 eV": 5.7, "5 eV": 2.3}, "plasmonic_quality_−ε1/ε2_at_633_nm": 0.5, "colour_CIELAB": {"L*": 80, "a*": -2, "b*": -2, "C*": 3}, "sunlight_absorbed_by_an_opaque_piece_percent": 32, "daylight_through_a_10_nm_film_percent": 39, "width_of_hyperbolic_range_eV": 0.0, "absorption_of_a_small_sphere_in_water_um2_per_um3": {"400 to 700 nm": 33, "700 to 1350 nm": 8.3}, "mean_interband_ε2_from_800_to_2500_nm": 17}, "structure": {"cell": {"a": 5.723, "b": 17.144, "c": 8.073}, "sites": [["Ba", "2a", 0, 0, 0], ["Ca", "2d", 0, 0, 0.5], ["Ca", "4i", 0, 0.3317, 0], ["Ca", "4j", 0, 0.3379, 0.5], ["Mg", "4l", 0, 0.5, 0.2618], ["Mg", "8n", 0, 0.1731, 0.2648]], "relaxed_in": "r²SCAN", "starting_structure": "a calculated one from the Alexandria database"}, "ground_state": {"method": "r²SCAN", "program": "dft", "energy_above_hull_meV_per_atom": 41, "magnetic_order": "none"}, "notes_on_the_results": {"notes": ["The free electrons' plasma energy is 3.79 eV (3.5 along a, 3.8 along b and 4.1 along c). The plasmon is given for light polarised along c, where the crystal conducts best. With the transitions between bands, the lowest plasmon lies at 9.46 eV, where that polarisation's ε₁ rises through zero and ε₂, with the free electrons' part, is 0.14.", "Up to 8 eV, the mean ε₂ of the transitions between bands has a local peak of 2.6 at 5.3 eV. For light polarised along c, the ε₂ of the transitions between bands is already over 1 at 0.3 eV, the lowest energy that is looked at, so no onset is given. A clear window, in which it stays under 1 just above the plasmon, is looked for only where the plasmon lies under 5 eV.", "Between 0.5 and 5 eV, a small sphere of it in water absorbs with its most prominent peak at 4.13 eV, where its cross-section for each volume is 191 μm² per μm³ and ε is −2.9 + 2.1i. The sphere's plasmon needs ε₁ near −3.5 and a small ε₂."]}, "run_times": {"this_property": ["r²SCAN single point with independent-particle optics (12 atoms, 160 k-points, 80-point k-mesh for the optics, 198 bands, k·p interpolation between the k-points): 1.9 min on 4 vCPUs (AMD EPYC)."]}}